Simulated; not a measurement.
{"formula": "Pb3Bi(PO4)3", "space_group": "Cc", "property": "relaxed structure and ground state", "method": {"name": "PBEsol", "program": "dft", "in_general": "The crystal is relaxed with density functional theory in a plane-wave PAW code, using PBEsol, a GGA functional, with spin. DFT starts from a learned potential's guess (PET-MAD or PET-OMat) where that lies near the starting structure, and from the starting structure too where the guess goes far. A few collinear magnetic orders are tried wherever a moment survives, and the relaxation keeps the starting symmetry unless such an order lowers it. All this is at 0 K, for perfectly ordered crystals, without zero-point energy, spin–orbit coupling, a Hubbard U or long-range dispersion forces.", "caveats": ["Spin–orbit coupling, which is left out, may narrow this gap. In our tests on 266 insulators with bismuth, pooled over methods from PBE and r²SCAN to hybrids and G₀W₀, it took 0.45 eV off the gap in the median, and up to 1.7.", "The real crystal is cubic, with Pb and Bi mixed on one site. This is an ordered model of it."]}, "values": {"volume_Å3_per_atom": 14.77, "density_g_per_cm3": 6.6, "formation_energy_eV_per_atom": -1.959, "band_gap_eV": 3.72, "least_direct_gap_eV": 3.75, "magnetic_order": "none"}, "structure": {"cell": {"a": 10.403, "b": 14.686, "c": 8.998, "beta": 125.25}, "sites": [["Pb", "4a", 0, 0.0043, 0], ["Pb", "4a", 0.0786, 0.4299, 0.8597], ["Pb", "4a", 0.1082, 0.2524, 0.2072], ["Bi", "4a", 0.3301, 0.1692, 0.855], ["P", "4a", 0.2497, 0.3702, 0.6079], ["P", "4a", 0.3126, 0.0619, 0.4827], ["P", "4a", 0.4447, 0.3102, 0.2261], ["O", "4a", 0.0458, 0.1264, 0.6922], ["O", "4a", 0.0782, 0.3436, 0.446], ["O", "4a", 0.1537, 0.0768, 0.2985], ["O", "4a", 0.2542, 0.4042, 0.7729], ["O", "4a", 0.2682, 0.3355, 0.1021], ["O", "4a", 0.2882, 0.072, 0.6381], ["O", "4a", 0.3036, 0.4461, 0.537], ["O", "4a", 0.3525, 0.2831, 0.6614], ["O", "4a", 0.3742, 0.0376, 0.0013], ["O", "4a", 0.4385, 0.1282, 0.5085], ["O", "4a", 0.4649, 0.2106, 0.1828], ["O", "4a", 0.5035, 0.3208, 0.427]], "relaxed_in": "PBEsol", "starting_structure": "a calculated one from the Materials Project", "before_relaxation": {"space_group": "Cc", "cell": {"a": 10.587, "b": 14.959, "c": 9.133, "beta": 125.32}, "sites": [["Pb", "4a", 0, 0.0028, 0], ["Pb", "4a", 0.0849, 0.427, 0.8633], ["Pb", "4a", 0.1113, 0.2498, 0.2033], ["Bi", "4a", 0.339, 0.1659, 0.8565], ["P", "4a", 0.2539, 0.3718, 0.611], ["P", "4a", 0.3186, 0.0629, 0.4808], ["P", "4a", 0.4476, 0.31, 0.2259], ["O", "4a", 0.0512, 0.1249, 0.7032], ["O", "4a", 0.0855, 0.3457, 0.4472], ["O", "4a", 0.168, 0.0782, 0.293], ["O", "4a", 0.2547, 0.4061, 0.771], ["O", "4a", 0.2728, 0.3321, 0.095], ["O", "4a", 0.2838, 0.076, 0.6251], ["O", "4a", 0.3099, 0.4476, 0.5456], ["O", "4a", 0.3568, 0.2863, 0.668], ["O", "4a", 0.3775, 0.0361, 0.0036], ["O", "4a", 0.448, 0.1262, 0.515], ["O", "4a", 0.4724, 0.2127, 0.1838], ["O", "4a", 0.4931, 0.3193, 0.42]]}}, "notes_on_the_results": {"notes": ["Relaxed Pb₃Bi(PO₄)₃: space group Cc, 38 atoms in the primitive cell, 14.77 Å³ per atom, 6.60 g/cm³", "Neighbours: Pb1, Pb2 and Pb3 have 6 O at 2.35 to 2.74 Å [more O from 3.26 Å]. Bi has 6 O at 2.22 to 2.52 Å. P1, P2 and P3 have 4 O at 1.54 to 1.57 Å. O1, O8 and O11 have 1 P at 1.56 Å, 1 Pb at 2.44 to 2.50 Å and 1 Bi at 2.50 to 2.52 Å. O2, O6 and O9 have 1 P at 1.56 to 1.57 Å, 1 Bi at 2.22 to 2.25 Å (P–O–Bi 142 to 145°) and 1 Pb at 2.69 to 2.74 Å. O3, O4, O5 and O10 have 1 P at 1.54 to 1.55 Å and 2 Pb at 2.37 to 2.67 Å. O7 and O12 have 1 P at 1.54 to 1.55 Å and 2 Pb (1 at 2.35 to 2.37 and 1 at 2.65 to 2.66 Å). The shortest Pb–Pb distance is 3.94 Å and Pb–Bi 3.98 Å.", "Formation energy: −1.959 eV per atom, from fcc Pb (space group Fm-3m), rhombohedral Bi (space group R-3m), black P (space group Cmce; measured enthalpies usually start from red P or else from white P, which lies higher) and O₂ molecules.", "Magnetism: no moments survive from a start with parallel spins.", "Band gap (PBEsol): 3.72 eV, indirect, from the zone-boundary point k = (1, 0, −0.5) to a point near k = (0.07, 1, −0.38). At their nearest, the two edges' k-points lie 0.14 Å⁻¹ apart. The least direct gap is 3.75 eV, at a point near k = (0.07, 1, −0.46). Spin–orbit coupling, which is left out, may narrow this gap. In our tests on 266 insulators with bismuth, pooled over methods from PBE and r²SCAN to hybrids and G₀W₀, it took 0.45 eV off the gap in the median, and up to 1.7. Here k is in the reciprocal axes of the conventional cell."]}, "run_times": {"this_calculation": ["The learned potential PET-MAD, first guess at the structure, which DFT may not use (38 atoms): 12 s on 4 vCPUs (Intel Xeon).", "PBEsol single point, 2 runs (38 atoms): 16 s (3×3×3 k-mesh, spin-polarised) and 37 s (72 k-points) on 16 vCPUs.", "PBEsol relaxation (38 atoms, 3×3×3 k-mesh, 6 steps): 18 s on 16 vCPUs (AMD EPYC).", "PBEsol single point with band energies, 3 runs (38 atoms, 3×3×3 k-mesh): from 13 s (bands at 15 k-points) to 50 s (bands at 49 k-points) on 16 vCPUs, summing to 90 s.", "Together these used 44 vCPU-minutes."]}}